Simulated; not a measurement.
{"formula": "Ti3Te", "space_group": "Pm-3m", "property": "magnetic moments under pressure", "method": {"name": "r²SCAN, from cells of slightly less and more volume with the shape and atoms relaxed, at 0 K", "program": "dft", "known_error": "In our tests of r²SCAN on three strongly magnetic metals, the net moment's fall with pressure was within 12% of the measured one in two of them, but three times too small in YFe₂, and in 29 crystals whose d ln m/d ln V was 1 or more, another meta-GGA found no magnetic order in half, and typically differed by a factor of two in the rest."}, "notes": ["The values leave out spin–orbit coupling."], "caution": "The crystal's structure or ground state is in some doubt; see the notes after the results.", "structure": {"cell": {"a": 4.138}, "sites": [["Ti", "3c", 0, 0.5, 0.5], ["Te", "1a", 0, 0, 0]], "relaxed_in": "r²SCAN", "starting_structure": "a calculated one from the Open Quantum Materials Database"}, "values": {"log_moment_slope_with_log_volume": 5.71, "hydrostatic_bulk_modulus_GPa": 113}, "ground_state": {"method": "r²SCAN", "program": "dft", "energy_above_hull_meV_per_atom": 114, "magnetic_order": "antiferromagnetic"}, "notes_on_the_results": {"notes": ["With 2% less and more volume (steps of 0.02 in ln V), and the shape and atoms relaxed, in the same magnetic order, the pressure changes by +2.35 and −2.18 GPa, which is a bulk modulus of 113 GPa.", "The integral of the spin density's size, which is 0.43 μB per atom, changes by −12.21% when squeezed and by +10.62% when stretched, so d ln m/d ln V is 5.71.", "The remaining notes are on the crystal's structure and ground state.", "Another structure of this formula, one built by analogy with a form of Zr₃Te, in space group I-4, lies 89 meV per atom below the crystal.", "DFT often gives a metal weak moments that the real one lacks, so this one's may not be real."]}, "run_times": {"this_property": ["r²SCAN relaxation in a fixed cell, 5 runs (8 atoms, 9×9×9 k-mesh, spin-polarised, 1 step): 7 to 17 s each on 16 vCPUs, summing to 55 s."]}}